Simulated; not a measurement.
{"reaction": "[MoO₄]²⁻ + C₃H₆O₃ ⇌ [MoO₃(C₃H₄O₃)]²⁻ + H₂O", "what": "Exchange of hydroxide, oxide or water for C₃H₆O₃, to give Mo(VI) with 1 × L-lactate, at a net charge of −2", "ligand": {"name": "L-lactate", "as_a_neutral_molecule": "C₃H₆O₃", "SMILES_without_its_movable_protons,_and_with_its_donors_numbered": "[O-:1][C@@H](C)C([O-:2])=[O:3]"}, "about": "An equilibrium in water at 25 °C and infinite dilution, of the sort that decides what wet etches, cleans and polishes dissolve and keep in solution. A complex here has one central atom, and is given in its lowest form found, with whatever number of bound waters that has. Ions and ligands are crossed to fill series, so many of these species would really precipitate, polymerise or react further, or form too slowly to be seen, and none of that is considered.", "series": ["Exchange of hydroxide, oxide or water for C₃H₆O₃, to give M(VI) with 1 × L-lactate, at a net charge of −2", "Exchange of hydroxide, oxide or water for L, with a charge of 0, to give Mo(VI) with 1 × L, at a net charge of −2", "Exchange of hydroxide, oxide or water for C₃H₆O₃, to give Mo(VI) with n × L-lactate, at a net charge of −2", "Exchange of hydroxide, oxide or water for C₃H₆O₃, to give Mo(VI) with 1 × L-lactate, at a net charge of q"], "method": {"solvent": "There are two models of the water, both inside a continuum. The fuller one gives each solute 12 explicit outer waters, beyond any that are bound to its centre. The other has no outer waters. The continuum has no hydrogen bonds, and hydrates small or highly charged ions too weakly, so without outer waters a reaction that neutralises charge is often too favourable by many powers of ten.", "structures": "The learned potential OrbMol-v2, with a cheap continuum and corrections from DFT, searched the number of bound waters, the donors, the protons' places, the shape and the conformation. The lowest forms were then relaxed in B3LYP-D4 by PySCF, in C-PCM water with SMD's radii, with def2-SVP on H to F, def2-TZVP on heavier atoms (less the main groups' f functions), and diffuse functions on N, chalcogens and halogens. They were ranked by their free energy in ωB97M-V, the main method, less 8 kJ/mol for each bound water, which is our estimate of its gain from outer waters. The lowest was given outer waters, as were any close second and any likely form with one or two more bound waters, which may last only among outer ones. The lowest of those was then taken, by that method and the potential's vibrations, or by DFT's own where those were in doubt. It's used in every method. The model with no outer waters uses the form from which that cluster was begun, which needn't be its own lowest. Except under its clusters, a species is described below as it is with no outer waters.", "outer_waters": "The learned potential searched about 250 arrangements of the outer waters on that form, and B3LYP-D4 relaxed the whole of the likeliest cluster in which the solute keeps its protons and ligands. Its vibrations are from one-sided differences of DFT's forces, less the potential's estimate of their anharmonic error. A solute X has the chemical potential of X(H₂O)₁₂, less that of (H₂O)₁₂ at a twelfth of the liquid's concentration. One minimum so stands for the liquid's many arrangements. Bound waters may come off as it relaxes, which leaves more than 12 outer ones, and those further ones are subtracted at water's own chemical potential. The solute's conformation isn't searched again among the waters, so it may keep an inner hydrogen bond that they would really open. A free ligand, or an ion with only water's ligands, usually has the mean of two or three independent searches. Any CCSD(T) value with outer waters is ωB97M-V's, plus what CCSD(T) changes in the reaction without them, in which each proton is for this counted as H₃O⁺ less H₂O. There is none if a species has another form among the waters.", "free_energies": "All methods share the terms for nuclear motion: a rigid rotor with B3LYP-D4's unscaled harmonic vibrations, from differences of its forces, with Grimme's free-rotor entropy for modes under about 100 cm⁻¹. Small imaginary wavenumbers, which waters' nearly free turns often give, count as real. The terms include the spin's multiplicity and the symmetry number, which for a complex and its clusters is that of its donors on the nearest ideal polyhedron, halved if it's chiral and its ligand isn't. A linear complex has the whole molecule's, if that is larger. Other forms, conformers and orbital degeneracy aren't counted. Solutes are at 1 mol/L, and water is the pure liquid.", "stand_ins": "So it searched again, with a closed-shell element standing in for the centre, for the forms and outer waters of [MoO₄]²⁻, and for the forms and outer waters of [MoO₃(C₃H₄O₃)]²⁻. DFT relaxed both results with the real element, and the second was taken if it was clearly lower or a new form.", "energies": "Final energies are single points by PySCF, in the def2-TZVPD basis with density fitting, in SMD's continuum of water at 25 °C, with SMD18's radii for Br and I and at least 2 Å for each metal. Elements past Kr have def2's scalar-relativistic core potentials, and there is no other relativity, no spin–orbit coupling and no counterpoise correction. The second continuum is C-PCM, with 1.2 times the van der Waals radii (1.32 Å for H, and at least 2.4 Å for metals) and no surface tensions. The values in a vacuum are on the same structures. There most ions with two or more negative charges don't bind their last electrons, which only the basis holds in. CCSD(T) is a composite estimate of its basis limit in a vacuum, with ωB97M-V's solvation energy added: Hartree–Fock in quadruple zeta, MP2's correlation extrapolated from triple and quadruple zeta (both by PySCF), and Psi4's DLPNO-CCSD(T) less its local MP2 in triple zeta, with its normal cut-offs, but for a tight one on pairs and looser ones on triples. The bases are jun-cc-pV(n+d)Z for H, B to F and Al to Cl, cc-pwCVnZ for the d block, and aug-cc-pwCVnZ less its highest diffuse shell for the heavier p block, with core potentials from Cu on. The d block's outer cores and the heavier p block's d shells are correlated, and other cores are frozen. On 14 small reactions of ours, the local approximation was 0.014 eV (0.6% of their mean size) from canonical CCSD(T) on average, and at most 0.04 eV (3%), and bound every complex a little too weakly. The local approximation can err more for a metal's oxo ions than for other species. On seven such reactions it was within 0.04 eV of canonical CCSD(T) for four, and off by 1.0, 2.2 and 2.3 powers of ten for the rest, the last being for HMnO₄'s pKa with no outer waters, which it puts at −2.0 against the canonical −4.3 (about 50% off).", "water": "With outer waters, a water molecule's chemical potential is the step from (H₂O)₁₂ to (H₂O)₁₃, by the means of about 16 searches of each. Without them, it's that of one molecule in the continuum, at 55.34 mol/L.", "properties": "Charges, spins and Wiberg's bond orders are of ωB97M-V's orbitals in SMD, in intrinsic atomic orbitals that are built on the free atoms' Hartree–Fock orbitals. The frontier levels are that calculation's too, where the lowest empty one is often a diffuse state, and the dipole is about the centre of mass.", "tests": "Of 464 species that were searched again with twice the starts, 13 came out over 14 kJ/mol lower with outer waters, which is 2.5 powers of ten in a constant, and 13 as much higher. The largest fall was 25 kJ/mol. Of 925 searches of outer waters on ions that had several, 1 ended over 25 kJ/mol above their middle one, or the lower of two. Such a stray is left out, but wouldn't be noticed in a complex with a ligand, which nearly always has only one. In 189 reactions with no outer waters, ωB97M-V/def2-QZVPPD was 2.9 kJ/mol from the main method on average (4.2% of their free energies' mean size). In 189 reactions with no outer waters, ωB97M-V by Psi4 was 0.9 kJ/mol from the main method on average (1.3% of their free energies' mean size).", "runs": "The runs below include those on rival forms, whose warnings needn't apply to the forms that are used."}, "results": [{"model": "with 12 outer waters", "equation": "[MoO₄]²⁻ + C₃H₆O₃ ⇌ [MoO₃(C₃H₄O₃)]²⁻ + H₂O", "known_error": "We found too few measured constants of this sort to check it. As a rough guide, this is the check of our binding constants. Against 553 binding constants that were measured, or follow from measured constants, ωB97M-V's values with 12 outer waters were 2.5 powers of ten off on average (50% of their mean size), with a mean error of +1.8.", "scatter": "Independent searches of one solute's outer waters scatter by about 6 kJ/mol, which here is a standard deviation of about 1.3 in the value.", "log₁₀ K of exchange": {"ωB97M-V": 4.4, "PBE0-D3(BJ)": 2.7, "r²SCAN-D4": 2.9}}, {"model": "with no outer waters", "equation": "[MoO₄]²⁻ + C₃H₆O₃ ⇌ [MoO₃(C₃H₄O₃)]²⁻ + H₂O", "known_error": "We found too few measured constants of this sort to check it. As a rough guide, this is the check of our binding constants. Against 553 binding constants that were measured, or follow from measured constants, ωB97M-V's values with no outer waters were 9.3 powers of ten off on average (185% of their mean size), with a mean error of +9.3.", "log₁₀ K of exchange": {"ωB97M-V": 6.1, "PBE0-D3(BJ)": 5.5, "r²SCAN-D4": 6.4, "LC-ωPBE-D3(BJ)": 6.3}, "in_another_continuum": {"ωB97M-V in C-PCM": 8.2}}], "free_energy's_parts_kJ_per_mol": {"ωB97M-V energy in a vacuum": -169.1, "ωB97M-V SMD solvation": 125.2, "B3LYP-D4 nuclear motion, with spin and symmetry": 9.3, "total with no outer waters": -34.6, "ωB97M-V change to the model with outer waters": 9.6, "total with 12 outer waters": -25.0}, "species": [{"species": "[MoO₄]²⁻", "spin": "singlet", "coordination_number": 4, "shape": "tetrahedral", "bonds_to_the_centre": [{"donor": "O", "B3LYP-D4_lengths_Å": [1.773, 1.773, 1.773, 1.774], "ωB97M-V_bond_orders": [1.31, 1.31, 1.31, 1.31]}], "ωB97M-V_charges_e": {"Mo": 1.81, "O, on average": -0.95}, "ωB97M-V_levels_eV": {"highest filled": -9.638, "lowest empty": 1.028}, "ωB97M-V_dipole_D": 0.01, "ωB97M-V_SMD_solvation_energy_kJ_per_mol": -935.3, "CCSD_T1_diagnostic": 0.0265, "B3LYP-D4_zero_point_energy_kJ_per_mol": 28.4, "B3LYP-D4_symmetric_stretch_of_the_bonds_to_the_centre_cm⁻¹": 895, "symmetry_number": 12, "searched": {"relaxations by the learned potential": 528, "constitutions ranked by DFT": 19, "forms that DFT began to relax": 13}, "its_clusters_with_outer_waters": [{"hydrogen_bonds_given_to_the_outer_waters": 0, "hydrogen_bonds_taken_from_them": 9, "ωB97M-V_charge_on_them_e": -0.6, "B3LYP-D4_bonds_to_the_centre_Å": {"O": [1.754, 1.773, 1.779, 1.782]}, "ωB97M-V_chemical_potential_less_that_with_no_outer_waters_kJ_per_mol": -24.2}, {"hydrogen_bonds_given_to_the_outer_waters": 0, "hydrogen_bonds_taken_from_them": 8, "ωB97M-V_charge_on_them_e": -0.53, "B3LYP-D4_bonds_to_the_centre_Å": {"O": [1.768, 1.772, 1.774, 1.775]}, "ωB97M-V_chemical_potential_less_that_with_no_outer_waters_kJ_per_mol": -25.8}, {"hydrogen_bonds_given_to_the_outer_waters": 0, "hydrogen_bonds_taken_from_them": 9, "ωB97M-V_charge_on_them_e": -0.59, "B3LYP-D4_bonds_to_the_centre_Å": {"O": [1.753, 1.766, 1.784, 1.785]}, "ωB97M-V_chemical_potential_less_that_with_no_outer_waters_kJ_per_mol": -27.0}]}, {"species": "C₃H₆O₃", "spin": "singlet", "the_ligands'_movable_protons_are_on": {"alcohol O": 1, "carboxyl O": 1}, "most_positive_proton": {"on": "O", "ωB97M-V_charge_e": 0.423, "B3LYP-D4_bond_length_Å": 0.983}, "ωB97M-V_most_negative_donor's_charge_e": -0.63, "ωB97M-V_levels_eV": {"highest filled": -10.341, "lowest empty": 0.957}, "ωB97M-V_dipole_D": 5.71, "ωB97M-V_SMD_solvation_energy_kJ_per_mol": -52.0, "CCSD_T1_diagnostic": 0.0137, "B3LYP-D4_zero_point_energy_kJ_per_mol": 247.4, "symmetry_number": 1, "searched": {"relaxations by the learned potential": 132, "constitutions ranked by DFT": 1, "forms that DFT began to relax": 4}, "its_clusters_with_outer_waters": [{"hydrogen_bonds_given_to_the_outer_waters": 2, "hydrogen_bonds_taken_from_them": 3, "ωB97M-V_charge_on_them_e": 0.04, "ωB97M-V_chemical_potential_less_that_with_no_outer_waters_kJ_per_mol": 10.1}, {"hydrogen_bonds_given_to_the_outer_waters": 2, "hydrogen_bonds_taken_from_them": 3, "ωB97M-V_charge_on_them_e": 0.05, "ωB97M-V_chemical_potential_less_that_with_no_outer_waters_kJ_per_mol": 19.7}, {"hydrogen_bonds_given_to_the_outer_waters": 2, "hydrogen_bonds_taken_from_them": 3, "ωB97M-V_charge_on_them_e": 0.04, "ωB97M-V_chemical_potential_less_that_with_no_outer_waters_kJ_per_mol": 4.3}]}, {"species": "[MoO₃(C₃H₄O₃)]²⁻", "spin": "singlet", "coordination_number": 5, "shape": "distorted trigonal bipyramidal", "opposite_each_other": ["O and carboxyl O of C₃H₄O₃"], "bonds_to_the_centre": [{"donor": "alcohol O of C₃H₄O₃", "B3LYP-D4_lengths_Å": [1.964], "ωB97M-V_bond_orders": [0.63]}, {"donor": "carboxyl O of C₃H₄O₃", "B3LYP-D4_lengths_Å": [2.327], "ωB97M-V_bond_orders": [0.22]}, {"donor": "O", "B3LYP-D4_lengths_Å": [1.748, 1.748, 1.749], "ωB97M-V_bond_orders": [1.45, 1.48, 1.44]}], "ωB97M-V_charges_e": {"Mo": 1.82, "C₃H₄O₃": -1.33, "O, on average": -0.83}, "ωB97M-V_levels_eV": {"highest filled": -9.454, "lowest empty": 1.0}, "ωB97M-V_dipole_D": 6.8, "ωB97M-V_SMD_solvation_energy_kJ_per_mol": -831.3, "CCSD_T1_diagnostic": 0.0233, "B3LYP-D4_zero_point_energy_kJ_per_mol": 212.3, "symmetry_number": 1, "searched": {"relaxations by the learned potential": 352, "constitutions ranked by DFT": 61, "forms that DFT began to relax": 18}, "B3LYP-D4_harmonic_wavenumbers_cm⁻¹": "44 70 107 141 199 239 241 262 290 326 337 374 413 529 591 665 769 821 828 863 915 949 1059 1110 1135 1298 1325 1368 1418 1439 1449 1618 3014 3031 3119 3130", "B3LYP-D4_atoms_Å": "Mo 0.000 0.000 0.000; O -1.647 0.277 1.034; C -1.808 0.131 2.428; C -2.794 -0.993 2.746; C -0.443 -0.123 3.079; O -0.339 -0.187 4.321; O 0.519 -0.261 2.253; H -2.194 1.081 2.843; H -2.960 -1.066 3.831; H -3.760 -0.791 2.260; H -2.408 -1.958 2.380; O 0.672 -1.606 -0.159; O -0.825 0.286 -1.515; O 1.269 1.202 0.039", "its_clusters_with_outer_waters": [{"hydrogen_bonds_given_to_the_outer_waters": 0, "hydrogen_bonds_taken_from_them": 9, "ωB97M-V_charge_on_them_e": -0.52, "B3LYP-D4_bonds_to_the_centre_Å": {"alcohol O of C₃H₄O₃": [1.97], "carboxyl O of C₃H₄O₃": [2.285], "O": [1.743, 1.744, 1.755]}, "ωB97M-V_chemical_potential_less_that_with_no_outer_waters_kJ_per_mol": -13.7}], "the_first_cluster's_B3LYP-D4_atoms_Å": "Mo 0.000 0.000 0.000; O -1.538 0.131 1.225; C -1.514 -0.095 2.623; C -2.334 -1.330 2.991; C -0.064 -0.232 3.070; O 0.227 -0.359 4.286; O 0.789 -0.205 2.135; H -1.931 0.793 3.131; H -2.349 -1.467 4.082; H -3.369 -1.203 2.641; H -1.904 -2.229 2.523; O 0.797 -1.547 -0.229; O -1.003 0.185 -1.414; O 1.143 1.315 -0.087; O -1.443 0.819 6.103; H -1.273 0.420 6.969; H -0.877 0.311 5.470; O 0.937 -3.479 1.890; H 1.365 -3.095 2.683; H 0.919 -2.755 1.232; O -4.867 0.080 -3.694; H -5.400 0.713 -4.198; H -4.302 0.641 -3.105; O -3.931 1.278 0.630; H -4.603 0.594 0.773; H -3.070 0.832 0.829; O 2.247 -2.357 4.227; H 2.883 -1.887 3.644; H 1.566 -1.673 4.402; O 3.484 -0.902 2.198; H 2.562 -0.569 2.137; H 4.046 -0.095 2.192; O -0.259 3.277 5.754; H -0.728 2.432 5.966; H -0.042 3.667 6.615; O -3.275 1.592 -2.048; H -3.644 1.554 -1.135; H -2.418 1.116 -1.942; O 4.899 1.507 2.012; H 5.324 1.791 2.835; H 4.049 2.021 1.973; O 2.460 2.721 1.945; H 2.152 2.433 2.839; H 1.951 2.192 1.292; O 1.888 1.965 4.546; H 1.487 1.074 4.521; H 1.189 2.514 4.973; O -0.585 -3.655 -1.369; H -0.098 -2.899 -0.966; H -0.492 -4.369 -0.721"}], "run_times": ["a search by a learned potential (OrbMol-v2, with a cheap continuum), with single points by B3LYP-D4 in C-PCM water in PySCF, 3 runs (3 to 14 atoms): 18 to 73 s each on 8 vCPUs (AMD EPYC).", "relaxation of the likeliest forms by B3LYP-D4 in C-PCM water, in PySCF, 4 runs (3 to 12 atoms): 17 to 184 s each on 4 vCPUs (AMD EPYC).", "a search by a learned potential (OrbMol-v2, with a cheap continuum), with single points and forces by B3LYP-D4 in C-PCM water in PySCF, 2 runs (14 to 23 atoms): 142 to 841 s each on 8 vCPUs (AMD EPYC).", "relaxation of the likeliest forms by B3LYP-D4 in C-PCM water, in PySCF, 4 runs (11 to 17 atoms): 102 to 721 s each on 8 vCPUs (AMD EPYC, Intel Xeon).", "a search by a learned potential (OrbMol-v2, with a cheap continuum and a closed-shell stand-in for the centre), with single points by B3LYP-D4 in C-PCM water in PySCF (11 atoms): 65 s on 8 vCPUs (AMD EPYC).", "a search by a learned potential (OrbMol-v2, with a cheap continuum and a closed-shell stand-in for the centre), with single points and forces by B3LYP-D4 in C-PCM water in PySCF, 2 runs (14 to 23 atoms): 167 to 1,002 s each on 8 vCPUs (AMD EPYC).", "vibrations by B3LYP-D4 in C-PCM water, in PySCF, 3 runs (3 to 12 atoms): 5 to 168 s each on 4 vCPUs (AMD EPYC).", "def2-TZVPD single points in PySCF, in four functionals in SMD water, and in ωB97M-V also in C-PCM and a vacuum, 8 runs (3 to 14 atoms): 11 to 460 s each on 4 vCPUs (AMD EPYC).", "a search for forms with more bound waters by a learned potential (OrbMol-v2, with a cheap continuum), with single points by B3LYP-D4 in C-PCM water in PySCF, 2 runs (11 to 20 atoms): 34 to 104 s each on 8 vCPUs (AMD EPYC).", "a search of outer waters by a learned potential (OrbMol-v2, with a cheap continuum), 7 runs (41 to 50 atoms): 484 to 1,064 s each on 32 vCPUs (AMD EPYC, Intel Xeon).", "relaxation with outer waters by B3LYP-D4 in C-PCM water, in PySCF, 11 runs (41 to 50 atoms): 517 to 1,314 s each on 16 vCPUs (AMD EPYC, Intel Xeon).", "a search of outer waters by a learned potential (OrbMol-v2, with a cheap continuum), with a closed-shell stand-in for the centre, 4 runs (41 to 50 atoms): 423 to 1,390 s each on 32 vCPUs (AMD EPYC, Intel Xeon).", "vibrations with outer waters by B3LYP-D4 in C-PCM water, in PySCF, 8 runs (41 to 50 atoms): 1,362 to 2,315 s each on 32 vCPUs (AMD EPYC, Intel Xeon).", "def2-TZVPD single points in PySCF, in three functionals in SMD water, 7 runs (41 to 50 atoms): 561 to 1,160 s each on 16 vCPUs (AMD EPYC, Intel Xeon).", "vibrations by B3LYP-D4 in C-PCM water, in PySCF (14 atoms): 221 s on 16 vCPUs (Intel Xeon)."]}